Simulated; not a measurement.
{"formula": "Cr2GaC", "space_group": "P6_3/mmc", "property": "relaxed structure and ground state", "method": {"name": "AM05", "program": "VASP 6.6.1", "in_general": "The crystal is relaxed with density functional theory in VASP, a plane-wave PAW code, using AM05, a GGA functional, with spin. DFT starts from a learned potential's guess (PET-MAD or PET-OMat) where that lies near the starting structure, and from the starting structure too where the guess goes far. A few collinear magnetic orders are tried wherever a moment survives, and the relaxation keeps the starting symmetry unless such an order lowers it. All this is at 0 K, for perfectly ordered crystals, without zero-point energy, spin–orbit coupling, a Hubbard U or long-range dispersion forces. VASP gives the energies, forces and stresses, and our own optimiser moves the atoms and the cell, with the stress corrected for the finite cutoff."}, "values": {"volume_Å3_per_atom": 10.7, "density_g_per_cm3": 7.21, "band_gap_eV": 0.0, "magnetic_order": "none"}, "structure": {"cell": {"a": 2.825, "c": 12.382}, "sites": [["Cr", "4f", "1/3", "2/3", 0.585], ["Ga", "2c", "1/3", "2/3", 0.25], ["C", "2a", 0, 0, 0]], "relaxed_in": "AM05", "starting_structure": "a calculated one from the Materials Project", "before_relaxation": {"space_group": "P6_3/mmc", "cell": {"a": 2.843, "c": 12.421}, "sites": [["Cr", "4f", "1/3", "2/3", 0.5855], ["Ga", "2c", "1/3", "2/3", 0.25], ["C", "2a", 0, 0, 0]]}}, "notes_on_the_results": {"notes": ["Relaxed Cr₂GaC: space group P6_3/mmc, 8 atoms in the primitive cell, 10.70 Å³ per atom, 7.21 g/cm³", "Neighbours: Cr has 3 C at 1.94 Å, 3 Ga at 2.61 Å and 9 Cr (3 at 2.66 and 6 at 2.83 Å). Ga has 6 Cr at 2.61 Å and 6 Ga at 2.83 Å [anticuboctahedron]. C has 6 Cr at 1.94 Å [CCr₆ octahedron, angles 87 to 93°].", "Elemental C couldn't be calculated in AM05, so there is no formation energy.", "Magnetism: no moments. No lower state came from starting with parallel or opposed spins.", "Band gap (AM05): none, so it is a metal. The density of states at the Fermi level, averaged over about 0.1 eV, is 0.78 per eV per atom."]}, "run_times": {"this_calculation": ["VASP, AM05 single point, 13 runs (8 atoms): from 24 s (363 k-points, light settings) to 2.5 min (784 k-points) on 16 vCPUs, summing to 15 min.", "VASP, AM05 single point, 5 runs (16 atoms, spin-polarised, light settings): from 2.5 min to 4.7 min (both of those: 216 k-points) on 32 vCPUs, summing to 16 min.", "The learned potential PET-OMat, finite-difference Hessian to precondition DFT's relaxation, 3 runs: from 13 s (8 atoms) to 17 s (16 atoms) on 4 vCPUs (AMD EPYC), summing to 45 s.", "VASP, AM05 relaxation (8 atoms, 363 k-points, 4 steps): 2.0 min on 16 vCPUs (Intel Xeon).", "VASP, AM05 relaxation, 2 runs (16 atoms, 100 k-points, spin-polarised): 12 min (7 steps) and 17 min (8 steps) on 32 vCPUs (AMD EPYC).", "VASP, AM05 single point with band energies (8 atoms, 784 k-points, bands at 144 k-points): 2.0 min on 16 vCPUs (Intel Xeon).", "Together these used 29 vCPU-hours."]}}